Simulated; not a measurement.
{"formula": "RbInS2", "space_group": "C2/c", "property": "effective masses", "method": {"name": "r²SCAN+rVV10 without spin–orbit coupling or phonons, as the bare bands' conductivity masses, averaged over each edge's carriers at 300 K", "program": "Our DFT code and BoltzTraP2 26.3.1", "known_error": "In our tests against HSE06 with spin–orbit coupling, r²SCAN's mean masses were 8% off for the electrons of 12 semiconductors and 13% off for the holes of nine, which were mostly too light."}, "notes": ["A carrier's mass is the harmonic mean over directions.", "The distance to the next band is the least at one k-point, among the states within 0.1 eV of the edge.", "Spin–orbit coupling on its heavy atoms can change the masses markedly.", "The remaining notes are on the crystal's structure and ground state.", "The gap in r²SCAN+rVV10 is typically 20 to 30% too narrow, by our tests."], "caution": "The crystal's structure or ground state is in some doubt; see the notes after the results.", "values": {"electron_mass_mₑ": 0.31, "electron_masses_by_direction_mₑ": {"at 3° from the normal to the ab plane": 0.38, "across that direction": 0.29}, "electron_density_of_states_mass_mₑ": 0.31, "effective_density_of_conduction_states_at_300_K_per_cm3": 4.2e+18, "conduction_bottom_at": "Γ", "distance_to_the_next_conduction_band_eV": 0.58, "hole_mass_mₑ": 2.2, "hole_masses_by_direction_mₑ": {"along b": 1.6, "along a": 1.6, "normal to the ab plane": 17}, "hole_density_of_states_mass_mₑ": 6.9, "effective_density_of_valence_states_at_300_K_per_cm3": 4.6e+20, "valence_top_at": "Γ", "distance_to_the_next_valence_band_eV": 0.0}, "structure": {"cell": {"a": 11.079, "b": 11.079, "c": 15.595, "beta": 100.26}, "sites": [["Rb", "8f", 0.035, 0.1876, 0.3874], ["Rb", "8f", 0.2156, 0.4384, 0.1133], ["In", "8f", 0.1017, 0.1882, 0.6594], ["In", "8f", 0.1469, 0.4367, 0.8408], ["S", "4e", 0, 0.428, 0.25], ["S", "4e", 0, 0.9471, 0.25], ["S", "8f", 0.0467, 0.3129, 0.9391], ["S", "8f", 0.2031, 0.0627, 0.5623], ["S", "8f", 0.2404, 0.1878, 0.2495]], "relaxed_in": "r²SCAN+rVV10", "starting_structure": "a measured one from the Crystallography Open Database"}, "ground_state": {"method": "r²SCAN+rVV10", "program": "our DFT code", "energy_above_hull_meV_per_atom": 0, "magnetic_order": "none"}, "notes_on_the_results": {"notes": ["The remaining notes are on the crystal's structure and ground state.", "Only estimates put some other structures of this formula higher, so one may still be lower. They rest partly on a stored DFT result in ABINIT's r²SCAN, shifted by a fit to the scale of our DFT code's r²SCAN+rVV10, and partly on structures that a learned potential relaxed, and DFT didn't."]}, "run_times": {"this_property": ["Our DFT code, r²SCAN+rVV10 single point with band energies, 7 runs (32 atoms, 12 k-points): from 9 s (bands at 1 k-point) to 1.8 min (bands at 320 k-points) on 16 vCPUs (AMD EPYC), summing to 7.1 min.", "BoltzTraP2, band interpolation and Boltzmann transport (32 atoms, 17 bands, 479 irreducible k-points): 15 s on 4 vCPUs (Intel Xeon).", "Together these used 1.9 vCPU-hours."]}}